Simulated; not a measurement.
{"formula": "Ni2Al", "space_group": "C2/m", "property": "electric field gradients and quadrupole couplings", "method": {"name": "r²SCAN", "program": "our DFT code", "known_error": "In our tests on 74 crystals, 83 quadrupole couplings of various elements lay typically 10% from the measured ones, and within 25% four times in five, though small ones can be far off."}, "notes": ["The gradients are for atoms at rest. Vzz is the tensor's principal value of largest size. A coupling is the size of eQVzz/h, for the isotope's tabulated quadrupole moment Q (Stone, IAEA, INDC(NDS)-0833, 2021). A site's number counts its element's sites in the structure's order."], "caution": "Some of these results are doubtful; see the notes after them.", "structure": {"cell": {"a": 7.562, "b": 3.681, "c": 4.958, "beta": 102.44}, "sites": [["Ni", "2a", 0, 0, 0], ["Ni", "2c", 0, 0, 0.5], ["Ni", "4i", 0.3278, 0, 0.1779], ["Al", "4i", 0.344, 0, 0.6902]], "relaxed_in": "r²SCAN", "starting_structure": "a calculated one from the Alexandria database"}, "values": {"sites": {"Ni1": {"Vzz_1e21_V_per_m2": 1.9, "asymmetry": 0.96, "isotope": "61Ni", "quadrupole_coupling_size_MHz": 7.43, "highest_NQR_line_MHz": 4.25}, "Ni2": {"Vzz_1e21_V_per_m2": -3.9, "asymmetry": 0.83, "isotope": "61Ni", "quadrupole_coupling_size_MHz": 15.3, "highest_NQR_line_MHz": 8.45}, "Ni3": {"Vzz_1e21_V_per_m2": 2.4, "asymmetry": 0.36, "isotope": "61Ni", "quadrupole_coupling_size_MHz": 9.42, "highest_NQR_line_MHz": 4.81}, "Al": {"Vzz_1e21_V_per_m2": 0.69, "asymmetry": 0.0, "Vzz_axis": "at 57° to its shortest bond (to Ni)", "isotope": "27Al", "quadrupole_coupling_size_MHz": 2.43, "highest_NQR_line_MHz": 0.73}}}, "ground_state": {"method": "r²SCAN", "program": "our DFT code", "energy_above_hull_meV_per_atom": 15, "magnetic_order": "none"}, "notes_on_the_results": {"notes": ["By Löwdin's projections, Al's p orbital along the axis of Vzz holds 0.81 electrons, and the two across it 0.87 each on average. These counts move charge from anions to cations, so they compare only between sites with like neighbours, and to about 0.03 electron. In our tests an imbalance of under 0.2 electron followed the gradient poorly.", "The gradient at Ni1, Ni2 and Ni3 is less sure than the known error says. In our repeats of gradients over 0.3 × 10²¹ V/m² that passed our other checks, our DFT code's and VASP's sizes differed by over a quarter at 17 of 48 sites of Ni and 12 of 44 of Ir, against 4% of all others.", "At Ni1, Ni2 and Ni3, a coarser mesh of k-points may change the gradient by up to a quarter, or by 0.04 × 10²¹ V/m² where it is small.", "Where the asymmetry is near 1, Vzz's sign and axis say little.", "The remaining notes are on the crystal's structure and ground state.", "Another structure of this formula, one built by analogy with a form of Pt₂Al, in space group Pmma, lies 15 meV per atom below the crystal."]}, "run_times": {"this_property": ["Our DFT code, r²SCAN single point with electric field gradients, 2 runs (6 atoms): 16 s (3,136 k-points) and 39 s (6,534 k-points) on 16 vCPUs (AMD EPYC).", "Our DFT code, r²SCAN single point (6 atoms, 1,470 k-points): 50 s on 4 vCPUs (AMD EPYC).", "Together these used 18 vCPU-minutes."]}}